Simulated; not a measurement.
{"formula": "HgAsP", "space_group": "P3m1", "property": "large polarons", "method": {"name": "r²SCAN+rVV10, by Fröhlich's model and Feynman's solution of it, from the band masses, the Born charges and the vibrations at Γ, with the response to a field in r²SCAN", "program": "dft", "known_error": "In our tests on six simple semiconductors and halides, the electrons' coupling lay within 20% of the value that follows from measurements in five (listed by Devreese, arXiv:cond-mat/0004497) and was half of it in CuCl (whose measured phonon we took from memory), and holes, edges of d or f bands and compounds of Pb, Bi or Po weren't tested."}, "notes": ["Spin–orbit coupling is left out. Where an edge is made of the levels of Hg or As, other than s levels, it can change that carrier's mass severalfold, and the other values change with the mass.", "Masses are in electron masses, at the polar phonons' energy from each band edge, and α is the Fröhlich coupling. The model leaves out short-range forces, which can trap a carrier whatever its α.", "Here k is in the reciprocal vectors of the cell that is given.", "The remaining notes are on the crystal's structure and ground state.", "Without spin–orbit coupling, a narrow gap in r²SCAN+rVV10 of a compound of Sb, Te, Hg or Tl can be too wide as well as too narrow."], "caution": "Some of these results are doubtful; see the notes after them.", "structure": {"cell": {"a": 3.414, "c": 7.417}, "sites": [["Hg", "1a", 0, 0, 0], ["As", "1b", "1/3", "2/3", 0.4239], ["P", "1c", "2/3", "1/3", 0.6001]], "relaxed_in": "r²SCAN+rVV10", "starting_structure": "a calculated one from the Alexandria database"}, "values": {"electron_frohlich_coupling": null, "electron_polaron_binding_meV": null, "electron_polaron_mass_m_e": null, "hole_frohlich_coupling": null, "hole_polaron_binding_meV": null, "hole_polaron_mass_m_e": null, "mean_longitudinal_polar_phonon_meV": null}, "ground_state": {"method": "r²SCAN+rVV10", "program": "dft", "energy_above_hull_meV_per_atom": 66, "magnetic_order": "none"}, "notes_on_the_results": {"notes": ["A polar vibration is so soft that the coupling depends on small errors in the forces. The lowest polar one lies at 15 cm⁻¹, and its kinetic energy is 46% As, 35% Hg and 19% P. Adding (2.5 meV)² to the square of each vibration's energy changes the coupling by more than our limit of 8%.", "ε∞ is 13.65 and ε₀ is 13.8, and 1/ε∞ − 1/ε₀, as a mean over directions, is 0.000999. The longitudinal polar modes that screen most lie between 2 and 42 meV. One mean stands for them only roughly. Of all this, only ε∞ counts as a value.", "Electrons, at M: the conductivity mass is 0.16, and α uses ⟨√m⟩² = 0.22. Summed over the polar modes, α is 0.03, and with a mean phonon of 5 meV the length √(ħ/2mω) is 60.6 Å. The polaron is bound by 0.14 meV, and its mass is 0.16. With the band's anisotropy, the coupling is taken to add to the polaron's mass as α = 0.04 would in a round band. By direction and band, the masses run from about 0.065 to 0.67 or more, so one mass stands for them only roughly. Another valley at a point near k = (0, 0.33, 0.38), 0.08 eV further from the gap, is left out. None of these numbers for the electrons counts as a value, since they rest on that soft vibration.", "Holes, at Γ: the conductivity mass is 0.34, and α uses ⟨√m⟩² = 1.2. Summed over the polar modes, α is 0.07, and with a mean phonon of 4 meV the length √(ħ/2mω) is 26.5 Å. The polaron is bound by 0.29 meV, and its mass is 0.35. With the band's anisotropy, the coupling is taken to add to the polaron's mass as α = 0.17 would in a round band. By direction and band, the masses run from about 0.088 to 25 or more, so one mass stands for them only roughly. None of these numbers for the holes counts as a value, since they rest on that soft vibration, and since in some directions their band turns back short of the energy at which its mass is fitted, which can make the conductivity mass several times too light.", "The lowest vibration at Γ, at 15 cm⁻¹, is too near zero to tell whether the crystal would distort.", "With so narrow a calculated gap, ε∞ and a light band's mass can be far off, and the polarons' values with them."]}, "run_times": {"this_property": ["r²SCAN+rVV10 finite-difference Γ-point phonons with their ground state (3 atoms, 405 k-points): 14 s on 16 vCPUs (AMD EPYC).", "r²SCAN DFPT permittivity and Born charges with their ground state (3 atoms, 405 k-points, 1,944-point k-mesh for the density and further k-points of its own for the field's response): 2.4 min on 4 vCPUs (AMD EPYC).", "r²SCAN+rVV10 single point with band energies, 5 runs (3 atoms, 405 k-points): from 6 s (bands at 12 k-points) to 9 s (bands at 98 k-points) on 4 vCPUs (AMD EPYC), summing to 36 s.", "Together these used 16 vCPU-minutes."]}}